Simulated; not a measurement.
{"formula": "Zr2O(PO4)2", "space_group": "C2/m", "property": "spin–orbit splittings at the band edges", "method": {"name": "r²SCAN with spin–orbit coupling", "program": "dft", "known_error": "In our tests on 11 semiconductors with no atom heavier than tellurium, r²SCAN's split-off energies were typically 5% under the measured ones (in Carrier and Wei, arXiv:cond-mat/0403409), while its gaps are usually too narrow, and its spin splittings have had only one test against measurement (Sakano et al., arXiv:1205.3005)."}, "notes": ["The bands, and so the gap, were made self-consistent with spin–orbit coupling, with no atom moved.", "The crystal has an inversion, which with time reversal keeps every level twofold, so no band's spins are split.", "Coordinates of k are in the reciprocal axes of the conventional cell.", "The remaining notes are on the crystal's structure and ground state.", "The gap in r²SCAN is typically 20 to 30% too narrow, by our tests."], "structure": {"cell": {"a": 13.786, "b": 6.624, "c": 10.148, "beta": 131.63}, "sites": [["Zr", "4i", 0.0569, 0, 0.4021], ["Zr", "4i", 0.3157, 0, 0.8643], ["P", "4i", 0.1702, 0, 0.0422], ["P", "4i", 0.4072, 0, 0.6648], ["O", "4i", 0.0341, 0, 0.8576], ["O", "4i", 0.1138, 0, 0.656], ["O", "4i", 0.2673, 0, 0.5972], ["O", "4i", 0.2727, 0, 0.0243], ["O", "4i", 0.4842, 0, 0.8661], ["O", "8j", 0.0701, 0.3116, 0.3953], ["O", "8j", 0.1851, 0.1892, 0.1409]], "relaxed_in": "r²SCAN", "starting_structure": "a calculated one from the Materials Project"}, "values": {"r²SCAN_gap_without_the_coupling_eV": 4.88, "r²SCAN_gap_with_the_coupling_eV": 4.88, "valence_top_at": "near k = (0.75, 0, −0.08)", "conduction_bottom_at": "near k = (1, 0.46, −0.5)", "valence_spin_splitting_meV": 0, "valence_spin_splitting_coefficient_α_eV_Å": 0, "conduction_spin_splitting_meV": 0, "conduction_spin_splitting_coefficient_α_eV_Å": 0}, "ground_state": {"method": "r²SCAN", "program": "dft", "energy_above_hull_meV_per_atom": 0, "magnetic_order": "none"}, "notes_on_the_results": {"notes": ["Without the coupling, neither edge is a threefold level that lies clear of the other bands, so no split-off energy is given."]}, "run_times": {"this_property": ["r²SCAN+SOC single point with band energies (26 atoms, 36 k-points, with a search for the band edges over many further k-points): 22 s on 16 vCPUs (AMD EPYC)."]}}